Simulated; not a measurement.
{"formula": "Mg2TiO4", "space_group": "P4_122", "property": "point defect", "of": {"defect": "F on O's site", "site": ["O", "8d", 0.0266, 0.2627, 0.7523]}, "method": {"name": "HSE06 supercell at one k-point, with the atoms held where r²SCAN left them after a search in PBEsol, and corrected for its size", "program": "VASP 6.6.1, with our DFT code for the band gap and the permittivities, and pydefect 0.10.1 for the correction", "known_error": "Twenty donors' levels were 0.13 eV from measured ones on average, but the eight deeper than 0.1 eV were 0.3 off and the worst 1.2."}, "notes": ["Charges from +1 to −1 were calculated, in a supercell of 112 atoms whose images lie 11.9 Å apart. There, at one mean-value k-point, away from Γ, VASP relaxed nine defect structures with PBEsol, and then, with r²SCAN, the best at each charge that the defect held. A relaxation stops, often at its first step in the second functional, once it is predicted to gain under 4 meV more in the first or 8 meV in the second, and that gain is counted. One that runs out of steps may have up to 50 meV left. The size correction (after Kumagai and Oba) uses a static permittivity of 13.0 to 18.7 by axis. Of two sites it is on the one that is lowest at a charge of +1, by 0.11 eV in PBEsol. Its other charges were started only there, and on another site its levels may differ.", "Only the nearest neighbours are listed, so longer bonds may be left out.", "In such a compound of Ti, HSE06's gap may be too wide as well as too narrow, and the levels' depths err with it.", "The remaining notes are on the crystal's structure and ground state.", "In a wide-gap oxide of Ti, V, Nb, Ta, Mo or W, the gap in r²SCAN is typically 0 to 15% below the measured edge of absorption, by our tests."], "caution": "Some of these results are doubtful; see the notes after them.", "values": {"host_band_gap_eV": 5.23, "stable_charges": [1, 0], "further_charges_may_be_stable": true, "transition_levels": [{"charges": "+1/0", "above_valence_band_eV": 4.18, "below_conduction_band_eV": 1.05}]}, "structure": {"cell": {"a": 5.978, "c": 8.396}, "sites": [["Mg", "4a", 0, 0.2485, 0], ["Mg", "4c", 0.2521, 0.2521, 0.375], ["Ti", "4b", 0.5, 0.2365, 0], ["O", "8d", 0.0266, 0.2627, 0.7523], ["O", "8d", 0.2607, 0.4831, 0.9834]], "relaxed_in": "r²SCAN", "starting_structure": "a calculated one from the Materials Cloud three-dimensional crystals database, as copied in the data set Massive Atomic Diversity"}, "ground_state": {"method": "r²SCAN", "program": "our DFT code", "energy_above_hull_meV_per_atom": 5, "magnetic_order": "none"}, "notes_on_the_results": {"notes": ["VASP then ran HSE06 on three of the defect's structures and on the perfect cell, with the atoms held. Those are the states that were stable in r²SCAN or might become so, and the hybrid hasn't tested any other charge. The valence-band top is the perfect cell's highest level, moved by r²SCAN's step from its k-point to the true top, and the gap of 5.2 eV is HSE06's by our DFT code.", "As the Fermi level rises through the gap, the defect's charge goes from +1 to 0. (+1/0) lies 4.18 eV above the valence-band top and 1.05 eV below the conduction-band bottom. No negative state was found to be stable in the gap (but no starting structure put a second electron into the first one's distortion).", "Counting from the valence-band top, the study from r²SCAN's energies, in the same gap, has (+1/0) at 3.93 eV. That study's energy at a charge of 0 isn't plain r²SCAN's, whose self-interaction tends to spread a carrier. The trapped electron's energy is taken from its orbital, as calculated in the same structure without that carrier.", "At a charge of +1, it has 3 Mg at 2.00 to 2.14 Å and 1 Ti at 2.29 Å, where O had 1 Ti at 1.89 Å and 3 Mg at 1.98 to 2.09 Å. At a charge of 0, with one unpaired electron and 85% of the atoms' spin on one Ti, it has 3 Mg at 2.00 to 2.14 Å and 1 Ti at 2.24 Å, where O had 1 Ti at 1.89 Å and 3 Mg at 1.98 to 2.09 Å.", "With self-interaction taken out, the study in r²SCAN traps an electron 1.30 eV from the conduction-band bottom, at a charge of 0. Methods can differ by half an eV or more on such a carrier, even on one structure.", "At a charge of −1 the extra electrons spread widely from each of the search's usual starting structures that settled in PBEsol, whose conduction band lies too low. So four distorted starting structures were relaxed again at a k-point where that band lies 0.07 eV higher. None gave a settled structure with those electrons localised in the gap. A DX centre isn't ruled out."]}, "run_times": {"this_property": ["Our DFT code, r²SCAN single point (28 atoms, 36 k-points): 13 s on 4 vCPUs (AMD EPYC).", "Our DFT code, HSE06 single point (28 atoms, 32 k-points): 52 s on 16 vCPUs (AMD EPYC).", "Our DFT code, r²SCAN single point with band energies (28 atoms, 64 k-points, bands at 4 k-points): 22 s on 4 vCPUs (AMD EPYC).", "Our DFT code, r²SCAN DFPT Γ-point phonons, permittivity and Born charges with their ground state (28 atoms, 36 k-points, further k-points of its own for the field's response): 76 s on 16 vCPUs (AMD EPYC).", "pydefect, finite-size charge corrections, 12 runs: 2 to 3 s each on 4 vCPUs, summing to 25 s.", "Its runs, timed or not, include those on the perfect crystal, and the semilocal search for the defect's structures."]}}